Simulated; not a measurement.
{"formula": "MnRh2Ir5", "space_group": "I4/mmm", "property": "magnetocrystalline anisotropy and orbital moments", "method": {"name": "r²SCAN with spin–orbit coupling, in the projected form, by second variation, summed by tetrahedra", "program": "dft", "known_error": "On 20 ferromagnetic metals in our tests, given their measured structures and orders, it had the measured easy direction for 16 and the anisotropy constant within a factor of two for 10, but another order can reverse its sign. r²SCAN has no unique form for spins that can tilt. On 60 random magnets with small cells, in the DFT code but with smearing, older PAW data and coarser k-meshes, the spin–orbit part in its multicollinear form, which we trust less, differed from the projected form's by a median of 21%, and had the other sign for 6. In the projected form, second variation came within 10% of self-consistent runs for 56 of the 58 of those that had both."}, "notes": ["With so heavy an element, second variation can be a third off a self-consistent result.", "The anisotropy is for 0 K, and includes the dipolar energy. We haven't tested the orbital moments against measurements.", "An element's sites are numbered as they come in the structure.", "The remaining notes are on the crystal's structure and ground state.", "r²SCAN can give a metal moments that are too large, or that the real one lacks, and can choose the wrong order."], "values": {"anisotropy_constant_MJ_per_m3": -10.0, "anisotropy_energy_meV_per_magnetic_atom": -7.0, "easy_plane_at_right_angles_to": "c", "direction_is_clear_of_the_k_point_error": true, "field_that_turns_it_out_of_the_plane_T": 110, "spin_magnetisation_T": 0.22, "orbital_moments_μB": {"spins along c": {"Mn": 0.08, "Rh": -0.007, "Ir1": 0.116, "Ir2": 0.047}, "spins along a": {"Mn": 0.099, "Rh": -0.002, "Ir1": 0.09, "Ir2": 0.053}}}, "structure": {"cell": {"a": 3.814, "c": 15.328}, "sites": [["Mn", "2a", 0, 0, 0], ["Rh", "4e", 0, 0, 0.2495], ["Ir", "2b", 0, 0, 0.5], ["Ir", "8g", 0, 0.5, 0.1245]], "relaxed_in": "r²SCAN", "starting_structure": "a calculated one from the Alexandria database"}, "ground_state": {"method": "r²SCAN", "program": "dft", "energy_above_hull_meV_per_atom": 18, "magnetic_order": "ferromagnetic"}, "notes_on_the_results": {"notes": ["Spin–orbit coupling is added to the collinear state by second variation. In r²SCAN the spin moments within atomic spheres are Mn 3.39, Rh −0.28, Ir1 −0.14, Ir2 −0.14 μB.", "The spins lie in the plane at right angles to c. Along c they cost 6.96 meV per magnetic atom more, so K = −10.00 MJ/m³, to within about 0.20 from the k-points and how they are summed.", "In meV per magnetic atom, the energy along a less that along c is made of −6.63 from spin–orbit coupling in second variation with smearing, −0.28 from removing the smearing and −0.05 from the dipolar fields between the atoms (without a sample's shape). Half the change in each element's spin–orbit energy is Mn +0.03, Rh +0.86, Ir −5.67. That splits what two elements cause together equally between them, and would add up to the first part if second order were exact.", "Orbital moments are means over a site's atoms, projected on orthogonalised (Löwdin) atomic orbitals, in second variation, and positive where parallel to the atom's spin.", "As a magnet it has no easy axis, and so no magnetic hardness.", "The dipolar part is summed over the spin density of the run without spin–orbit coupling. It leaves out each atom's field on itself, taking an atom to be all the points that lie nearest to it.", "In its projected form, r²SCAN sees the spin density only along the direction that is being tested, so a tilt of the spins away from that direction has no exchange field.", "The finest k-mesh has 4,096 points. The directions' energies are summed on it by tetrahedra, which have no smearing but converge more slowly with the k-mesh. The density, the spin and orbital moments and the elements' shares have a Gaussian smearing of 0.1 eV. The PAW data and the cutoff, of 627 eV, are the defaults of the DFT code."]}, "run_times": {"this_property": ["r²SCAN single point (8 atoms, 512 k-points, spin-polarised): 26 s on 4 vCPUs (Intel Xeon).", "NumPy and SciPy, dipolar sum over the spin density: 4 s on 4 vCPUs (Intel Xeon).", "r²SCAN single point with force-theorem magnetic anisotropy, continued from the converged state, 2 runs (8 atoms, 512 k-points, spin-polarised): 87 s and 4.7 min (4,096-point k-mesh for the non-self-consistent bands) on 4 vCPUs (Intel Xeon).", "Together these used 27 vCPU-minutes."]}}